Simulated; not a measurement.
{"title": "SnH₄(g) → SnH₃* + H*, at two bonded surface atoms (bare Ge and bare Ge) on otherwise H-covered Ge(110)", "sort": "dissociative adsorption", "process": "epitaxy on Ge from the vapour, or its doping, pretreatment or contamination", "equation": "SnH₄(g) → SnH₃* + H*", "surface": "H-covered Ge(110): unreconstructed. Each dangling bond bears H, except at the reacting site. The site is two bonded surface atoms (Ge and Ge), which are bare. What it costs to uncover a site isn't counted. In the equation, * marks a group on the surface.", "molecules": ["stannane"], "series": [{"series": "dissociative adsorption, as the reaction changes (crystal: Ge; face: (110); cover of the other sites: H; at two bonded surface atoms (bare Ge and bare Ge))", "what_changes": "the reaction", "here": "SnH₄(g) → SnH₃* + H*"}, {"series": "dissociative adsorption, as the crystal changes (reaction: SnH₄(g) → SnH₃* + H*; face: (110); cover of the other sites: H; site: two bonded surface atoms)", "what_changes": "the crystal", "here": "Ge, at two bonded surface atoms (bare Ge and bare Ge)"}, {"series": "dissociative adsorption, as the face changes (reaction: SnH₄(g) → SnH₃* + H*; crystal: Ge; cover of the other sites: H)", "what_changes": "the face", "here": "(110), at two bonded surface atoms (bare Ge and bare Ge)"}], "method": {"slab": "The slab has 5 atomic layers, and was built at the bulk's r²SCAN+rVV10 lattice constants. Its lowest layer is held, as is the underside's ending of H. The top's reconstruction and cover were chosen, and weren't tested against others. For this record DFT relaxed all but the 24 held atoms of the slab's 82 (Ge₆₀H₂₂), in a periodic cell of 12.00 by 11.31 Å at 90° (1.36 nm²) that is 25 Å high.", "dft": "Plane-wave PAW DFT in our DFT code, with a cutoff of 510 eV (around which the plane waves fade out), a 2×2 mesh of k-points shifted from Γ by 0.5 and 0.5 of a step, Gaussian smearing of 0.02 eV and a dipole correction. Each gas is one molecule in a box, at the same cutoff. Structures were converged on r²SCAN+rVV10's own forces, to 0.03 eV/Å unless a doubt says otherwise, by our optimiser, in which a learned potential only chooses the next point. Each energy is then a single point with a search for lower electronic states, magnetic ones included. The values in HSE06-D3(BJ), rev-vdW-DF2 and RPBE are such single points on r²SCAN+rVV10's structures, and not those methods' own minima or saddles. RPBE has no dispersion term, so can put a state that dispersion binds, as it does a large adsorbed molecule, far too high.", "search": "Paths were searched with the potential PET-MAD (PET-MAD-S 1.6, learned from r²SCAN without spin), with D3(BJ) added. From 2 choices of reacting atoms it relaxed 107 poses with the bonds half made, tried to climb from 15 of them to saddles, and drove the bonds from 10 other starts, and found 11 paths, repeats included. 2 of the lowest paths were then tried in DFT. The record gives one that runs downhill from the gas if there is one, and otherwise the lowest, preferring those without side reactions. Each saddle has a negative curvature in DFT, and was followed down on both sides. A lower path, or another reaction altogether, may exist. Any barrier between the gas and the path's start wasn't searched for in DFT.", "clusters": "A value “on a cluster” is the slab's in HSE06-D3(BJ), plus the named method's less HSE06-D3(BJ)'s on H16Ge6Sn, which is cut from each structure around the reacting atoms, with H on its 10 cut bonds. A gas is its own cluster. Those runs are our DFT code's, all-electron and scalar-relativistic, with the functionals in x2c-TZVPPall with added diffuse functions, and with no counterpoise correction. CCSD(T) is on restricted Hartree–Fock orbitals, with a frozen core and frozen natural orbitals, in x2c-TZVPPall, and MP2 adds the step to x2c-QZVPPall with diffuse functions, without extrapolating. Whatever the cluster leaves out, such as most of a molecule's binding by dispersion, stays the hybrid's. As a test of the cut, the change from r²SCAN+rVV10 to HSE06-D3(BJ) in the barrier differs by 0.02 eV between cluster and slab, or 5% of that value.", "zero_point_terms": "They are harmonic, from the vibrations of 13 atoms at and around the reacting bonds, with all the others held. Each is for r²SCAN+rVV10's own states, and needn't suit a method whose value is between others.", "warnings": "The optimiser's points go through the program's interface for dynamics, which can warn of a trajectory's energy whenever the search jumps to an unrelated structure. A real change of electronic state at a given structure shows against its single point, and is then listed as a doubt."}, "known_errors": ["This sort of step missed our check against measurements. Against 3 measured activation energies of hydrides' and HCl's sticking on Si(001) and Ge(001), with zero-point terms added and the lowest of our mechanisms for each, r²SCAN+rVV10 was off by 0.33 eV on average (98% of their mean size), and too low in each. On the same structures the error was 0.26 eV (77%) in HSE06-D3(BJ), 0.21 eV (62%) in rev-vdW-DF2, 0.19 eV (57%) in RPBE. An apparent activation energy of sticking is only a rough measure of the saddle's energy from the gas.", "In 94 random steps of this kind, a second search with two to four times the tries found a path more than 0.1 eV lower, or one with no barrier, in 6, where barriers averaged 1.0 eV. Six slower ones hadn't ended, and neither search can find a mechanism that wasn't among its routes.", "On our structures, mostly of non-metals, VASP's single points repeated 133 of r²SCAN+rVV10's barriers to 0.008 eV on average (1% of their mean size), and 159 reaction energies to 0.012 eV (1%). A finer k-mesh moved such values by under 0.01 eV on average (under 1%), and by 0.17 eV at most.", "Energies are electronic ones, extrapolated to no smearing, with no zero-point, thermal or entropy terms and no spin–orbit coupling. They hold for this slab and coverage, and the slab's size wasn't varied for this case."], "reacting_bonds": {"site_and_mechanism": "SnH₃ goes to a surface Ge atom and H to the other", "bonds_to_form": ["Sn83–Ge8", "H84–Ge4"], "bonds_to_break": ["Sn83–H84"]}, "outcome": "One saddle was found on the path.", "values": [{"quantity": "barrier", "definition": "The energy of the saddle less that of the path's start.", "eV": {"r²SCAN+rVV10": 0.32, "CCSD(T) on a cluster": 0.4, "HSE06-D3(BJ)": 0.36, "rev-vdW-DF2": 0.44, "RPBE": 0.4, "ωB97M-V on a cluster": 0.45}, "agreement": "The slab's 3 methods with dispersion span 0.12 eV, or 38% of r²SCAN+rVV10's value.", "zero_point_term_to_add_eV": {"r²SCAN+rVV10": -0.01}}, {"quantity": "saddle's energy from the gas", "definition": "The energy of the saddle less that of the reactants apart. It's negative where the saddle lies below the gas's level.", "eV": {"r²SCAN+rVV10": -0.16, "CCSD(T) on a cluster": -0.12, "HSE06-D3(BJ)": -0.23, "rev-vdW-DF2": 0.07, "RPBE": 0.52, "ωB97M-V on a cluster": -0.08}, "agreement": "The slab's 3 methods with dispersion disagree on the sign, and span 0.30 eV, or 188% of r²SCAN+rVV10's value. RPBE, without dispersion, has the opposite sign to r²SCAN+rVV10.", "zero_point_term_to_add_eV": {"r²SCAN+rVV10": 0.02}}, {"quantity": "reverse barrier", "definition": "The energy of the saddle less that of the path's end.", "eV": {"r²SCAN+rVV10": 1.85, "CCSD(T) on a cluster": 2.04, "HSE06-D3(BJ)": 1.92, "rev-vdW-DF2": 1.64, "RPBE": 1.6, "ωB97M-V on a cluster": 2.04}, "agreement": "The slab's 3 methods with dispersion span 0.28 eV, or 15% of r²SCAN+rVV10's value.", "zero_point_term_to_add_eV": {"r²SCAN+rVV10": -0.05}}, {"quantity": "largest rise", "definition": "Each method's own largest rise from one state to a later one, between the reactants and the products, among the states that it calculated. In r²SCAN+rVV10 it's from the path's start to the saddle.", "eV": {"r²SCAN+rVV10": 0.32, "CCSD(T) on a cluster": 0.4, "HSE06-D3(BJ)": 0.36, "rev-vdW-DF2": 0.44, "RPBE": 0.52, "ωB97M-V on a cluster": 0.45}, "agreement": "The slab's 3 methods with dispersion span 0.12 eV, or 38% of r²SCAN+rVV10's value.", "zero_point_term_to_add_eV": {"r²SCAN+rVV10": -0.01}}, {"quantity": "adsorption energy", "definition": "The energy of the path's start less that of the reactants apart. It's negative where the gas binds, before it reacts. Only places near the reacting sites were searched.", "eV": {"r²SCAN+rVV10": -0.48, "CCSD(T) on a cluster": -0.51, "HSE06-D3(BJ)": -0.6, "rev-vdW-DF2": -0.37, "RPBE": 0.11, "ωB97M-V on a cluster": -0.53}, "agreement": "The slab's 3 methods with dispersion agree on the sign, and span 0.23 eV, or 48% of r²SCAN+rVV10's value. RPBE, without dispersion, has the opposite sign to r²SCAN+rVV10.", "zero_point_term_to_add_eV": {"r²SCAN+rVV10": 0.03}}, {"quantity": "reaction energy", "definition": "The energy of the path's end less that of the reactants apart. It's negative where the step releases energy. The product is the minimum in which this path ends, and may not be the lowest.", "eV": {"r²SCAN+rVV10": -2.0, "CCSD(T) on a cluster": -2.16, "HSE06-D3(BJ)": -2.16, "rev-vdW-DF2": -1.57, "RPBE": -1.08, "ωB97M-V on a cluster": -2.12}, "agreement": "The slab's 3 methods with dispersion agree on the sign, and span 0.59 eV, or 30% of r²SCAN+rVV10's value. RPBE, without dispersion, has the same sign as r²SCAN+rVV10.", "zero_point_term_to_add_eV": {"r²SCAN+rVV10": 0.07}}], "rate_constants": {"about": "log₁₀ of rates in s⁻¹ over one saddle at one site, by harmonic transition-state theory. Each takes its method's energies, and r²SCAN+rVV10's quantum vibrations of the atoms that the zero-point terms cover, with those under 50 cm⁻¹ raised to that. The spread is that of the methods with dispersion. It isn't the whole error, since tunnelling, other paths, anharmonic motion and the other atoms' entropy are left out. None is given where a barrier is too low for the theory, or from a molecule that the method binds by under 3kT. They haven't been checked against measurements, and aren't rates of growth or etching.", "tables": [{"of": "From the gas over the saddle. It's for a free site and an ideal gas at 1 Torr, and holds while adsorbed molecules mostly desorb again. None is given where they would mostly fill the site.", "rates": [{"celsius": 300, "log10_per_second": {"r²SCAN+rVV10": 3.1, "CCSD(T) on a cluster": 2.8, "HSE06-D3(BJ)": 3.8, "rev-vdW-DF2": 1.2, "RPBE": -2.8, "ωB97M-V on a cluster": 2.5}, "spread_in_decades": 2.6}, {"celsius": 400, "log10_per_second": {"r²SCAN+rVV10": 3.0, "CCSD(T) on a cluster": 2.7, "HSE06-D3(BJ)": 3.6, "rev-vdW-DF2": 1.3, "RPBE": -2.0, "ωB97M-V on a cluster": 2.5}, "spread_in_decades": 2.3}, {"celsius": 500, "log10_per_second": {"r²SCAN+rVV10": 3.0, "CCSD(T) on a cluster": 2.7, "HSE06-D3(BJ)": 3.5, "rev-vdW-DF2": 1.5, "RPBE": -1.4, "ωB97M-V on a cluster": 2.5}, "spread_in_decades": 2.0}]}, {"of": "From the path's start over the saddle. The molecule can desorb instead, so this doesn't rank gases by how readily they react.", "rates": [{"celsius": 300, "log10_per_second": {"r²SCAN+rVV10": 9.3, "CCSD(T) on a cluster": 8.7, "HSE06-D3(BJ)": 9.0, "rev-vdW-DF2": 8.3, "RPBE": null, "ωB97M-V on a cluster": 8.2}, "spread_in_decades": 1.1}, {"celsius": 400, "log10_per_second": {"r²SCAN+rVV10": 9.8, "CCSD(T) on a cluster": 9.2, "HSE06-D3(BJ)": 9.4, "rev-vdW-DF2": 8.9, "RPBE": null, "ωB97M-V on a cluster": 8.8}, "spread_in_decades": 1.0}, {"celsius": 500, "log10_per_second": {"r²SCAN+rVV10": 10.1, "CCSD(T) on a cluster": 9.6, "HSE06-D3(BJ)": 9.8, "rev-vdW-DF2": 9.3, "RPBE": null, "ωB97M-V on a cluster": 9.2}, "spread_in_decades": 0.9}]}, {"of": "Backwards from the path's end over the saddle.", "rates": [{"celsius": 300, "log10_per_second": {"r²SCAN+rVV10": -3.0, "CCSD(T) on a cluster": -4.7, "HSE06-D3(BJ)": -3.7, "rev-vdW-DF2": -1.1, "RPBE": -0.8, "ωB97M-V on a cluster": -4.7}, "spread_in_decades": 3.6}, {"celsius": 400, "log10_per_second": {"r²SCAN+rVV10": -0.6, "CCSD(T) on a cluster": -2.1, "HSE06-D3(BJ)": -1.2, "rev-vdW-DF2": 1.0, "RPBE": 1.2, "ωB97M-V on a cluster": -2.0}, "spread_in_decades": 3.1}, {"celsius": 500, "log10_per_second": {"r²SCAN+rVV10": 1.2, "CCSD(T) on a cluster": -0.1, "HSE06-D3(BJ)": 0.7, "rev-vdW-DF2": 2.5, "RPBE": 2.8, "ωB97M-V on a cluster": -0.1}, "spread_in_decades": 2.6}]}]}, "states": {"about": "All of these are r²SCAN+rVV10's, unless a key names another method. An atom's number is its place in the cell, and a bonded neighbour is any atom within about 1.3 times the sum of the covalent radii, which at a saddle can be a mere contact. Energies count from the surface before the step, with any arriving gas far away. An imaginary wavenumber is from DFT's curvature along a direction that the optimiser's model gave, so its size is a lower limit. Stiff vibrations are the harmonic ones above 1300 cm⁻¹, of the atoms around the reacting bonds alone. Bader's charges are left out where their basins were doubtful, and on a slab with covalent bonds between like atoms, where their signs can mislead. Löwdin's are on another scale, and are too positive by the electrons that their orbitals miss, as their mean shows. A slab's gap and edges are those of the whole thin slab at its k-points, surface states and underside included, so they aren't the material's own. Those points omit Γ, so they can overstate even the slab's gap, and serve only to compare states. Where a molecule has no bound empty level, its LUMO is a state of its box. The dipole is the whole cell's, and is positive where its positive end is on top.", "in_order": [{"state": "the surface before the step", "is": "a minimum", "stiff_vibrations_per_cm": [2015, 2043], "bonded_neighbours_Å": {"Ge4": "Ge8 2.43, Ge7 2.43, Ge16 2.43", "Ge8": "Ge4 2.43, Ge5 2.50, Ge20 2.57"}, "loewdin_charges_e": {"Ge4": 0.18, "Ge8": -0.08, "mean of all atoms": 0.03}, "gap_eV": {"r²SCAN+rVV10": 0.98, "HSE06-D3(BJ)": 1.33}, "band_edges_from_the_vacuum_eV": {"r²SCAN+rVV10": {"highest_filled": -5.0, "lowest_empty": -4.02}, "HSE06-D3(BJ)": {"highest_filled": -5.14, "lowest_empty": -3.81}}, "dipole_e_Å": -0.06}, {"state": "the arriving gas", "is": "a molecule of SnH₄", "lengths_Å": {"Sn83–H84": 1.7}, "stiff_vibrations_per_cm": [1944, 1950, 1950, 1950], "bonded_neighbours_Å": {"Sn83": "H84 1.70, H86 1.70, H87 1.71, H85 1.71", "H84": "Sn83 1.70"}, "loewdin_charges_e": {"Sn83": 0.6, "H84": -0.1, "mean of all atoms": 0.04}, "homo_lumo_gap_eV": {"r²SCAN+rVV10": 7.91, "HSE06-D3(BJ)": 8.1}}, {"state": "the path's start", "is": "a minimum", "energy_eV": -0.48, "lengths_Å": {"Sn83–Ge8": 4.07, "H84–Ge4": 1.89, "Sn83–H84": 1.79}, "stiff_vibrations_per_cm": [1586, 1936, 1959, 1977, 1997, 2034], "bonded_neighbours_Å": {"Ge4": "H84 1.89, Ge16 2.45, Ge7 2.45, Ge8 2.47", "Ge8": "Ge4 2.47, Ge5 2.50, Ge20 2.53", "Sn83": "H86 1.70, H87 1.70, H85 1.70, H84 1.79", "H84": "Sn83 1.79, Ge4 1.89"}, "loewdin_charges_e": {"Ge4": 0.16, "Ge8": -0.14, "Sn83": 0.7, "H84": -0.1, "mean of all atoms": 0.03}, "gap_eV": {"r²SCAN+rVV10": 1.33, "HSE06-D3(BJ)": 1.7}, "dipole_e_Å": 0.32}, {"state": "the saddle", "is": "a saddle", "energy_eV": -0.16, "lengths_Å": {"Sn83–Ge8": 3.11, "H84–Ge4": 1.66, "Sn83–H84": 2.02}, "angles_deg": {"H84–Sn83–Ge8": 74, "Sn83–H84–Ge4": 110}, "imaginary_wavenumber_per_cm": 126, "stiff_vibrations_per_cm": [1536, 1867, 1909, 1955, 2004, 2025], "bonded_neighbours_Å": {"Ge4": "H84 1.66, Ge16 2.46, Ge7 2.46, Ge8 2.48, Sn83 3.02", "Ge8": "Ge5 2.48, Ge20 2.48, Ge4 2.48, Sn83 3.11", "Sn83": "H86 1.70, H87 1.71, H85 1.73, H84 2.02, Ge4 3.02, Ge8 3.11", "H84": "Ge4 1.66, Sn83 2.02"}, "loewdin_charges_e": {"Ge4": 0.09, "Ge8": -0.2, "Sn83": 0.75, "H84": -0.05, "mean of all atoms": 0.03}, "gap_eV": {"r²SCAN+rVV10": 1.26, "HSE06-D3(BJ)": 1.61}, "dipole_e_Å": 0.27}, {"state": "the path's end", "is": "a minimum", "energy_eV": -2.0, "lengths_Å": {"Sn83–Ge8": 2.63, "H84–Ge4": 1.54, "Sn83–H84": 4.05}, "stiff_vibrations_per_cm": [1891, 1902, 1926, 2032, 2038, 2043], "bonded_neighbours_Å": {"Ge4": "H84 1.54, Ge16 2.43, Ge7 2.44, Ge8 2.44", "Ge8": "Ge5 2.44, Ge4 2.44, Ge20 2.44, Sn83 2.63", "Sn83": "H87 1.71, H85 1.71, H86 1.72, Ge8 2.63", "H84": "Ge4 1.54"}, "loewdin_charges_e": {"Ge4": 0.09, "Ge8": -0.07, "Sn83": 0.49, "H84": -0.03, "mean of all atoms": 0.03}, "gap_eV": {"r²SCAN+rVV10": 2.1, "HSE06-D3(BJ)": 2.46}, "dipole_e_Å": -0.03}]}, "structures": {"about": "Positions in Å of the reacting groups and the atoms that hold them, with the vacuum along +z. The slab is periodic in its plane, so two bonded atoms may be printed a cell apart. The minima and saddles are r²SCAN+rVV10's.", "the path's start": "Ge4 2.18 4.52 14.91; Ge5 5.91 4.32 15.20; Ge7 0.02 5.64 15.15; Ge8 4.06 5.95 15.64; Ge16 2.02 2.80 13.18; Ge20 3.98 6.99 13.33; Sn83 2.25 3.15 17.98; H84 1.96 3.16 16.21; H85 1.80 1.59 18.49; H86 3.90 3.50 18.18; H87 1.22 4.37 18.58", "the saddle": "Ge4 2.12 4.44 14.95; Ge5 5.92 4.31 15.19; Ge7 -0.01 5.65 15.15; Ge8 4.05 5.91 15.50; Ge16 2.00 2.75 13.17; Ge20 4.01 7.06 13.30; Sn83 2.59 4.62 17.93; H84 2.09 3.50 16.32; H85 1.45 3.54 18.65; H86 4.18 4.11 18.29; H87 2.11 6.20 18.34", "the path's end": "Ge4 2.01 4.25 15.18; Ge5 5.99 4.26 15.19; Ge7 0.00 5.64 15.19; Ge8 3.99 5.66 15.23; Ge16 2.00 2.81 13.21; Ge20 4.00 7.09 13.25; Sn83 3.88 6.75 17.62; H84 2.01 3.37 16.44; H85 2.33 6.43 18.26; H86 5.05 5.95 18.59; H87 4.16 8.43 17.70"}, "run_times": ["relaxations with the learned potential PET-MAD and D3(BJ) (82 atoms): 18 s on 8 vCPUs (Intel Xeon).", "search for the step's paths with the learned potential PET-MAD and D3(BJ) (87 atoms): 1,983 s on 16 vCPUs (AMD EPYC).", "r²SCAN+rVV10 relaxation in our DFT code, with the learned potential PET-MAD choosing the steps, 3 runs (82 to 87 atoms): 60 to 200 s each on 16 vCPUs (AMD EPYC, Intel Xeon).", "r²SCAN+rVV10 single point in our DFT code, with a search for lower electronic states, 6 runs (82 to 87 atoms): 102 to 430 s each on 16 vCPUs (AMD EPYC, Intel Xeon).", "r²SCAN+rVV10 relaxation of a molecule in our DFT code, with the learned potential PET-MAD choosing the steps (5 atoms): 16 s on 8 vCPUs (AMD EPYC).", "r²SCAN+rVV10 single point of a molecule in our DFT code, with a search for lower electronic states (5 atoms): 17 s on 8 vCPUs (AMD EPYC).", "r²SCAN+rVV10 search for saddles and their ends in our DFT code, with the learned potential PET-MAD choosing the steps (87 atoms): 858 s on 16 vCPUs (Intel Xeon).", "rev-vdW-DF2 single point of a molecule in our DFT code, with a search for lower electronic states (5 atoms): 12 s on 8 vCPUs (AMD EPYC).", "RPBE single point of a molecule in our DFT code, with a search for lower electronic states (5 atoms): 8 s on 8 vCPUs (AMD EPYC).", "HSE06-D3(BJ) single point of a molecule in our DFT code, with a search for lower electronic states (5 atoms): 15 s on 8 vCPUs (AMD EPYC).", "rev-vdW-DF2 single point in our DFT code, with a search for lower electronic states (82 atoms): 96 s on 16 vCPUs (AMD EPYC).", "RPBE single point in our DFT code, with a search for lower electronic states (82 atoms): 79 s on 16 vCPUs (AMD EPYC).", "HSE06-D3(BJ) single point in our DFT code, with a search for lower electronic states (82 atoms): 23 s on one H200.", "rev-vdW-DF2 single points on 3 structures in our DFT code, with a search for lower electronic states (87 atoms): 344 s on 16 vCPUs (AMD EPYC).", "RPBE single points on 3 structures in our DFT code, with a search for lower electronic states (87 atoms): 369 s on 16 vCPUs (AMD EPYC).", "HSE06-D3(BJ) single points on 3 structures in our DFT code, with a search for lower electronic states (87 atoms): 65 s on one H100.", "r²SCAN+rVV10 force constants by finite differences in our DFT code, 4 runs (82 to 87 atoms): 478 to 2,176 s each on 16 vCPUs (AMD EPYC, Intel Xeon).", "r²SCAN+rVV10 force constants by finite differences in our DFT code (5 atoms): 55 s on 8 vCPUs (AMD EPYC).", "single points of a molecule or a capped cluster in HSE06-D3(BJ), ωB97M-V, r²SCAN+rVV10, in a triple-zeta basis, in our DFT code, 5 runs (5 to 23 atoms): 6 to 105 s each on 8 vCPUs (AMD EPYC, Intel Xeon).", "CCSD(T) of a molecule or a capped cluster in a triple-zeta basis, with MP2 in a quadruple-zeta one, in our DFT code, 4 runs (18 to 23 atoms): 44 to 360 s each on 32 vCPUs (AMD EPYC, Intel Xeon).", "CCSD(T) of a molecule or a capped cluster in a triple-zeta basis, with MP2 in a quadruple-zeta one, in our DFT code (5 atoms): 9 s on 8 vCPUs (AMD EPYC)."]}